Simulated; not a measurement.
{"formula": "AgGa3As2Se2", "space_group": "P-4m2", "property": "band gap", "method": {"name": "HSE06, without phonons or spin–orbit coupling, but for the values that name the coupling", "program": "dft", "known_error": "In our tests on 80 compounds of Cu or Ag, HSE06 missed the measured gap by 0.35 eV on average, and was usually too narrow."}, "values": {"band_gap_eV": 0.95, "gap_type": "direct", "valence_top_at": "Γ", "conduction_bottom_at": "Γ", "least_direct_gap_eV": 0.95, "band_gap_with_spin_orbit_eV": 0.88}, "structure": {"cell": {"a": 3.992, "c": 11.976}, "sites": [["Ag", "1a", 0, 0, 0], ["Ga", "1d", 0, 0, 0.5], ["Ga", "2f", 0.5, 0.5, 0.2637], ["As", "2g", 0, 0.5, 0.3814], ["Se", "2g", 0, 0.5, 0.855]], "relaxed_in": "r²SCAN", "starting_structure": "a calculated one, made by putting other elements into a structure from the Materials Project or the Crystallography Open Database and relaxing it with the learned potential PET-OMat"}, "ground_state": {"method": "r²SCAN", "program": "dft", "energy_above_hull_meV_per_atom": 17, "band_gap_eV": 0.45, "magnetic_order": "none"}, "notes_on_the_results": {"notes": ["The gap with spin–orbit coupling is HSE06's, less the 0.07 eV that the coupling takes from the gap in r²SCAN on this structure."]}, "run_times": {"this_property": ["HSE06 single point with band energies (8 atoms, 147 k-points, bands at 1 k-point): 61 s on 16 vCPUs (AMD EPYC).", "HSE06 single point (8 atoms, 147 k-points): 58 s on 16 vCPUs (Intel Xeon).", "r²SCAN+SOC single point with band energies (8 atoms, 100 k-points, with a search for the band edges): 1.7 min on 16 vCPUs (AMD EPYC).", "Together these used 59 vCPU-minutes.", "Of these, the runs added for a study of the band edges with spin–orbit coupling used 27 vCPU-minutes."]}}